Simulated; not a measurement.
{"formula": "Hg3CdS4", "space_group": "Pmn2_1", "property": "effective masses", "method": {"name": "r²SCAN+rVV10 without spin–orbit coupling or phonons, as the bare bands' conductivity masses, averaged over each edge's carriers at 300 K", "program": "The DFT code and BoltzTraP2 26.3.1"}, "notes": ["A carrier's mass is the harmonic mean over directions.", "The distance to the next band is the least at one k-point, among the states within 0.1 eV of the edge.", "A density-of-states mass gives the effective density of states at 300 K, and can lie under the conductivity mass where a band isn't parabolic.", "Spin–orbit coupling on its heavy atoms can change the masses markedly."], "caution": "Some of these results are doubtful; see the notes after them.", "structure": {"cell": {"a": 8.323, "b": 7.209, "c": 6.791}, "sites": [["Hg", "2a", 0, 0.1672, 0], ["Hg", "4b", 0.2497, 0.3333, 0.4999], ["Cd", "2a", 0, 0.8327, 0.4997], ["S", "2a", 0, 0.1641, 0.6231], ["S", "2a", 0, 0.8332, 0.1262], ["S", "4b", 0.2486, 0.6673, 0.6229]], "relaxed_in": "r²SCAN+rVV10", "starting_structure": "a calculated one from the Alexandria database"}, "values": {"electron_mass_mₑ": 0.053, "electron_masses_by_direction_mₑ": {"along a": 0.051, "along b": 0.052, "along c": 0.056}, "electron_density_of_states_mass_mₑ": 0.045, "effective_density_of_conduction_states_at_300_K_per_cm3": 2.4e+17, "conduction_bottom_at": "Γ", "distance_to_the_next_conduction_band_eV": 1.58, "hole_mass_mₑ": 0.97, "hole_masses_by_direction_mₑ": {"along a": 0.86, "along b": 0.87, "along c": 1.3}, "hole_density_of_states_mass_mₑ": 1.4, "effective_density_of_valence_states_at_300_K_per_cm3": 4.2e+19, "valence_top_at": "Γ", "distance_to_the_next_valence_band_eV": 0.0}, "ground_state": {"method": "r²SCAN+rVV10", "program": "dft", "energy_above_hull_meV_per_atom": 36, "magnetic_order": "none"}, "notes_on_the_results": {"notes": ["Two bands meet at the valence top.", "The gap of these bands, 0.27 eV, is well under HSE06's with spin–orbit coupling, 0.87, so a light band's mass is probably too light.", "The remaining notes are on the crystal's structure and ground state.", "In r²SCAN+rVV10, a gap as narrow as this crystal's is often half the real one, or less."], "on_the_method": {"known_error": "These bands' gap is far from HSE06's, which our tests don't cover, and a light band's mass can then be off by a factor of two or more."}}, "run_times": {"this_property": ["r²SCAN+rVV10 single point with band energies, 6 runs (16 atoms, 72 k-points): from 20 s (bands at 36 k-points) to 49 s (bands at 320 k-points) on 16 vCPUs (AMD EPYC), summing to 3.5 min.", "BoltzTraP2, band interpolation and Boltzmann transport (16 atoms, 5 bands, 307 irreducible k-points): 10 s on 4 vCPUs (AMD EPYC).", "Together these used 56 vCPU-minutes."]}}